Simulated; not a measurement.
{"formula": "Zr6ZnBi2", "space_group": "P-62m", "property": "relaxed structure and formation energy", "method": {"name": "r²SCAN", "program": "dft", "known_error": "On compounds other than oxides and halides in our tests, it missed measured formation enthalpies by 0.06 eV per atom and volumes by 1.6% on average. Its competing phases and elements may have used any of our builds. Put on one zero, their energies agreed within 0.13 meV per atom in nine of ten, but about one magnetic run in fifty ended in another state."}, "notes": ["A learned potential took the relaxation's first steps, and DFT finished it. No distortion of lower symmetry was looked for, except any that an order of spins or orbitals brings, so the crystal may be unstable against one.", "The values with spin–orbit coupling rest on a further run, with no atom moved. All the others leave it out. In our tests on four compounds of Pb, formation energies lay 0.12 eV per atom below measured enthalpies on average without the coupling, and 0.03 below with it.", "The hull is built from a list of measured and predicted phases of these elements, in the same method. Most of those were relaxed by a learned potential and then loosely by DFT, which in a few left the potential's cell as it was.", "In our tests the cohesive energies of 22 transition metals missed by 0.4 eV per atom on average, and a compound carries its elements' errors in proportion.", "Without spin–orbit coupling, which lowers free atoms of Tl, Pb, Bi and Po, the cohesive energy is too high.", "The states at the Fermi level are averaged over about 0.1 eV.", "A label such as Zr1 counts that element's sites, in the structure's order.", "The formation energy is relative to ω-Zr (lower in r²SCAN than its usual form), hcp Zn and rhombohedral Bi.", "Our list of phases has no other structure of this formula, so none was compared."], "structure": {"cell": {"a": 7.781, "c": 3.905}, "sites": [["Zr", "3f", 0.3968, 0, 0], ["Zr", "3g", 0.7614, 0, 0.5], ["Zn", "1a", 0, 0, 0], ["Bi", "2d", "1/3", "2/3", 0.5]], "relaxed_in": "r²SCAN", "before_relaxation": {"source": "a calculated one, made by putting other elements into a structure from the Materials Project or the Crystallography Open Database and relaxing it with the learned potential PET-OMat", "space_group": "P-62m", "cell": {"a": 7.792, "c": 3.93}, "sites": [["Zr", "3f", 0.3957, 0, 0], ["Zr", "3g", 0.7623, 0, 0.5], ["Zn", "1a", 0, 0, 0], ["Bi", "2d", "1/3", "2/3", 0.5]]}}, "values": {"formation_energy_eV_per_atom": -0.414, "energy_above_hull_meV_per_atom": 0, "cohesive_energy_eV_per_atom": 4.88, "band_gap_eV": 0.0, "states_at_fermi_level_per_eV_per_atom": 0.46, "unenhanced_sommerfeld_coefficient_mJ_per_K2_per_mol_of_atoms": 1.1, "density_g_per_cm3": 8.36, "volume_Å3_per_atom": 22.75, "magnetic_order": "none", "formation_energy_with_spin_orbit_eV_per_atom": -0.392, "band_gap_with_spin_orbit_eV": 0.0, "states_at_fermi_level_with_spin_orbit_per_eV_per_atom": 0.47, "dimensions_of_bonding": 3, "is_polar": false, "nearest_neighbours_Å": {"Zr–Zn": 2.69, "Zr–Bi": 3.03}, "neighbours": {"Zr1": "4 Bi at 3.08 Å, 1 Zn at 3.09 Å and 6 Zr (4 at 3.33 and 2 at 3.44 Å)", "Zr2": "2 Zn at 2.69 Å (93° apart), 2 Bi at 3.03 Å and 8 Zr (2 at 3.22, 4 at 3.33 and 2 at 3.44 Å)", "Zn": "9 Zr (6 at 2.69 and 3 at 3.09 Å) [tricapped trigonal prism]", "Bi": "9 Zr (3 at 3.03 and 6 at 3.08 Å)"}, "shortest_distances_of_other_pairs_Å": {"Zn–Zn": 3.91, "Bi–Bi": 3.91}, "lowest_mixture_of_other_formulas": [{"formula": "Zr5ZnBi3", "space_group": "P6_3/mcm", "share_of_atoms": 0.667, "formation_energy_eV_per_atom": -0.519, "structure_is_by_analogy": true}, {"formula": "Zr", "share_of_atoms": 0.259}, {"formula": "ZrZn", "space_group": "Pm-3m", "share_of_atoms": 0.074, "formation_energy_eV_per_atom": -0.322, "structure_is_from": "the Materials Project"}], "energy_above_that_mixture_meV_per_atom": -44}, "notes_on_the_results": {"notes": ["The relaxed crystal is itself among the listed phases, one from OQMD.", "No lower state came from starting with parallel or opposed spins."]}, "run_times": {"relaxation_and_ground_state": ["r²SCAN single point, 14 runs: from 7 s (9 atoms, 250 k-points, light settings) to 2.5 min (18 atoms, 5×5×5 k-mesh, spin-polarised, light settings) on 4 vCPUs, summing to 9.8 min.", "r²SCAN relaxation (9 atoms, 250 k-points, 6 steps): 36 s on 4 vCPUs (Intel Xeon Platinum 8488C).", "r²SCAN single point with band energies (9 atoms, 250 k-points, bands at 128 k-points): 62 s on 4 vCPUs (Intel Xeon Platinum 8259CL).", "r²SCAN single point with density of states (9 atoms, 128 k-points, 1,024-point k-mesh for the density of states): 22 s on 4 vCPUs (Intel Xeon 6975P-C).", "r²SCAN+SOC single point with density of states (9 atoms, 128 k-points, 1,024-point k-mesh for the density of states): 82 s on 4 vCPUs (Intel Xeon 6975P-C).", "Together these used 52 vCPU-minutes."]}}